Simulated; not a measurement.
{"material": "amorphous SiO₂/largely crystalline HfO₂ with an oxide layer of 50% Ag and 50% Lu, at 10.9×10¹⁴ cations/cm²", "family": "thinner and thicker dipole layers between amorphous silica and largely crystalline hafnia", "design": {"dopant": "Lu", "codopant": "Ag", "share": 50, "cations": 12}, "added_cations_1e14_per_cm2": {"Ag": 5.44, "Lu": 5.44}, "method": "Learned potentials made this structure. NEP89 quenched the two films, and PET-MAD relaxed them, and then, with every mass set to 25 u, melted the middle of the stack at 5000 K, held it at 3200 K for 4.5 ps, cooled it to 1400 K in 9 ps and then to 100 K, and relaxed it. r²SCAN at 500 eV (PAW, Γ point, dipole correction) then relaxed it for up to 12 steps, towards 0.12 eV/Å. Atoms tagged 0 stayed where the potentials put them, and those tagged 2 moved as one body. The undoped stacks' and crystalline oxides' values were calculated beforehand in the DFT code, with the same PAW files. A threshold shift is the vacuum step of a blank, which is the same stack with a layer of HfO₂, less this stack's. The blank's layer has as many cations as this one. What HSE06 adds to the blank is taken from a blank with eight. No cell was tested for whether bonds still join the silica to the hafnia.", "check_against_measurements": "At this dose the method failed its check. With La, Al and Y, mean shifts from the blank were 0.37 V off, where predicting no shift gives 0.29, though the three came out in the measured order. From the stack with no layer, which wasn't the check's zero, they were 0.20 V off. The measured values were interpolated or scaled from other doses, and the other elements and quantities are unchecked at this one. No measured shift was compared for Ag. No measured shift was compared for Lu.", "limits": "There is no silicon channel, gate metal or fixed charge, and the layer was put at the interface by hand. The potentials have no explicit long-range electrostatics. PET-MAD's energies favour large dipoles more than r²SCAN's do, so it probably exaggerates differences between layers. The slab's free faces can set its gap. The melt's height is fixed by an assumed volume for each oxide, which the added thickness mostly repeats.", "note": "This is one small glass. Its step scatters from glass to glass by 0.6 to 1.2 V, depending on the layer, so only the mean of many is a prediction. A state's shares are as the DFT code divides it among the atoms, and another division would give other shares.", "zero_of_the_shifts": "The blank only adds HfO₂ to HfO₂, which should shift nothing, yet its vacuum step lies 0.41 ± 0.05 V from that of the stack with no layer, for an unknown cause. So the zero of these shifts is unsure by about that much, and those from the blank were mostly more negative than the measured ones.", "threshold_shift_of_all_cells_V": {"mean": -1.001, "standard_error": 0.092, "cells": 122, "mean_from_the_stack_with_no_layer": -0.573}, "r2SCAN": {"vacuum_step_hafnia_less_silica_eV": -0.308, "slab_gap_eV": 2.583, "highest_filled_state_shares": {"O": 0.5, "Si": 0.01, "Hf": 0.01, "Ag": 0.44, "Lu": 0.04}, "lowest_empty_state_shares": {"O": 0.46, "Si": 0.07, "Hf": 0.01, "Ag": 0.46, "Lu": 0.02}, "threshold_shift_V": -1.13, "largest_force_left_eV_per_angstrom": 0.059, "dopants": {"Ag": {"effective_coordination_number": 3.15, "oxygen_bond_angstrom": 2.291, "share_of_its_oxygens_on_Si": 0.85, "share_of_its_oxygens_on_Hf": 0.1}, "Lu": {"effective_coordination_number": 4.95, "oxygen_bond_angstrom": 2.191, "share_of_its_oxygens_on_Si": 0.43, "share_of_its_oxygens_on_Hf": 0.57}}, "Si_O_Si_bridges": 42, "oxygens_on_one_Si": 13, "O_O_bonds": 0}, "structure_from_the_learned_potentials": {"cell_angstrom": [10.5, 10.5, 30.0], "elements": "O Si Si O O Si Si O O Si O O O O O O Si Si O O O O O Si O O O O O Si O O Si Si Si O O O O O Si O Si O O Si O Si O O O O O O Si Si Si O Si O Si O O O O O Si Si Si O O O O O Hf O O O O O Hf O Hf O Hf O O O O Hf O O O O O Hf O Hf Hf O Hf O O Hf Hf O O O O Hf O O Hf O O Hf Hf O Hf Hf O Hf Hf O O O Hf O O O O Hf O Hf O O Hf Hf O O O O O O Ag O O Ag Lu Lu O O Ag O Lu Lu Ag Lu O O O Ag O O Ag O Lu O", "tags": "100010010110110111110011000011111010011100101100100110011100101100100111222212212121221211222221122221211212112212211212111111212112211222111111111111111111111111111111", "positions_angstrom": [[0.492, 3.885, 10.403], [0.858, 0.258, 6.628], [0.683, 7.931, 6.28], [0.767, 7.976, 7.91], [6.006, 3.635, 12.363], [5.648, 7.048, 6.534], [1.409, 3.101, 6.693], [4.042, 5.456, 12.175], [6.904, 7.275, 5.482], [1.308, 1.624, 15.824], [0.043, 1.48, 16.83], [8.52, 2.298, 8.155], [1.588, 3.177, 15.425], [5.925, 0.987, 12.257], [2.857, 6.079, 7.999], [3.196, 7.969, 12.208], [3.711, 10.327, 16.963], [6.089, 2.234, 13.281], [8.741, 7.637, 11.382], [2.203, 8.987, 9.988], [10.346, 3.455, 6.434], [1.143, 9.414, 5.746], [3.436, 8.877, 16.312], [9.144, 9.226, 11.237], [4.306, 6.373, 5.878], [8.108, 4.556, 6.934], [7.948, 8.412, 7.566], [8.141, 2.042, 5.682], [7.799, 10.127, 11.449], [7.582, 2.519, 9.476], [9.056, 5.044, 11.646], [1.995, 6.261, 10.715], [3.628, 8.568, 10.733], [8.178, 8.204, 5.946], [6.267, 10.499, 10.836], [1.36, 10.481, 8.15], [1.685, 6.778, 5.752], [2.326, 2.017, 10.746], [6.524, 9.387, 9.558], [1.695, 5.929, 13.379], [8.206, 0.493, 6.236], [6.148, 6.028, 7.682], [5.614, 5.23, 12.571], [6.993, 0.261, 7.33], [0.498, 7.225, 16.267], [2.683, 6.407, 12.263], [1.627, 2.932, 8.28], [8.802, 3.104, 6.759], [10.014, 9.317, 9.827], [5.395, 8.51, 7.264], [6.852, 3.969, 9.185], [8.618, 2.636, 10.699], [4.186, 7.216, 9.891], [9.749, 0.4, 6.75], [2.838, 5.842, 6.405], [1.91, 3.247, 9.841], [8.111, 6.197, 11.012], [6.589, 6.037, 11.513], [6.639, 9.308, 7.999], [1.596, 1.596, 6.06], [9.739, 3.551, 11.455], [2.412, 4.269, 6.12], [4.667, 9.792, 10.964], [6.468, 1.399, 9.842], [9.667, 7.594, 5.756], [8.064, 9.692, 5.241], [3.17, 5.959, 9.585], [0.899, 9.18, 9.001], [7.376, 5.182, 8.251], [8.254, 6.068, 9.335], [10.107, 2.802, 12.796], [3.204, 4.321, 9.769], [4.712, 6.524, 22.948], [4.382, 8.273, 24.759], [3.234, 10.024, 24.333], [7.191, 4.774, 24.712], [0.647, 6.706, 19.049], [9.635, 8.276, 24.756], [7.234, 10.027, 22.753], [6.61, 4.595, 16.825], [0.57, 1.274, 23.226], [8.308, 10.008, 14.994], [5.827, 4.773, 23.234], [8.582, 8.225, 20.715], [3.237, 3.023, 24.33], [1.939, 4.779, 24.709], [3.082, 6.024, 16.125], [7.24, 6.518, 22.751], [9.047, 0.082, 19.623], [7.428, 9.988, 20.683], [4.71, 3.024, 22.94], [4.708, 10.026, 22.948], [9.961, 6.527, 22.943], [1.938, 1.274, 24.699], [9.634, 4.779, 24.759], [2.131, 10.165, 20.581], [6.313, 9.661, 18.999], [8.49, 6.524, 24.336], [5.825, 1.276, 23.238], [9.632, 1.27, 24.754], [8.488, 3.025, 24.341], [3.233, 7.044, 18.792], [1.984, 3.028, 22.746], [1.959, 3.024, 20.635], [10.097, 4.78, 19.15], [7.24, 3.024, 22.755], [0.582, 2.988, 19.114], [9.96, 3.028, 22.951], [0.868, 1.207, 21.159], [6.678, 4.387, 18.903], [9.954, 10.024, 22.938], [7.193, 8.273, 24.705], [8.972, 6.637, 16.698], [1.984, 10.021, 22.746], [1.989, 6.523, 22.746], [10.112, 8.566, 19.402], [7.236, 6.671, 20.661], [4.379, 1.278, 24.759], [4.757, 8.246, 19.449], [3.236, 6.523, 24.334], [5.884, 6.589, 19.06], [2.252, 7.458, 17.098], [2.13, 6.541, 20.568], [3.24, 1.472, 20.28], [0.556, 4.883, 21.038], [8.458, 3.369, 19.072], [0.575, 4.778, 23.232], [7.482, 2.198, 14.166], [1.941, 8.276, 24.703], [4.976, 2.365, 14.452], [0.817, 8.332, 21.117], [8.488, 10.023, 24.335], [7.191, 1.278, 24.714], [9.442, 1.668, 18.422], [6.191, 1.046, 21.024], [4.381, 4.77, 24.754], [0.574, 8.277, 23.228], [5.823, 8.275, 23.234], [3.0, 4.734, 20.402], [6.435, 4.817, 20.889], [8.382, 5.94, 19.085], [9.324, 6.0, 14.821], [6.03, 8.289, 21.12], [0.893, 0.791, 14.494], [4.491, 2.413, 10.83], [7.025, 7.443, 16.364], [7.807, 1.293, 17.32], [1.58, 0.536, 12.215], [0.965, 5.231, 15.232], [5.075, 1.116, 19.276], [10.081, 9.745, 12.435], [2.64, 0.962, 16.572], [2.889, 2.684, 13.521], [5.849, 5.688, 14.071], [7.408, 9.613, 16.805], [5.424, 6.132, 16.009], [9.112, 8.124, 14.204], [6.24, 2.374, 16.277], [5.5, 2.904, 18.362], [1.102, 9.755, 18.925], [3.717, 9.955, 18.621], [8.35, 4.216, 14.307], [3.36, 8.407, 20.864], [5.228, 0.413, 16.779], [0.091, 6.079, 9.33], [9.074, 8.46, 17.679], [9.362, 0.835, 13.776], [10.072, 4.942, 17.173]]}, "structure_after_r2SCAN": {"cell_angstrom": [10.5, 10.5, 30.0], "elements": "O Si Si O O Si Si O O Si O O O O O O Si Si O O O O O Si O O O O O Si O O Si Si Si O O O O O Si O Si O O Si O Si O O O O O O Si Si Si O Si O Si O O O O O Si Si Si O O O O O Hf O O O O O Hf O Hf O Hf O O O O Hf O O O O O Hf O Hf Hf O Hf O O Hf Hf O O O O Hf O O Hf O O Hf Hf O Hf Hf O Hf Hf O O O Hf O O O O Hf O Hf O O Hf Hf O O O O O O Ag O O Ag Lu Lu O O Ag O Lu Lu Ag Lu O O O Ag O O Ag O Lu O", "tags": "100010010110110111110011000011111010011100101100100110011100101100100111222212212121221211222221122221211212112212211212111111212112211222111111111111111111111111111111", "positions_angstrom": [[0.601, 3.87, 10.419], [0.858, 0.258, 6.628], [0.683, 7.931, 6.28], [0.767, 7.976, 7.91], [6.155, 3.618, 12.334], [5.648, 7.048, 6.534], [1.409, 3.101, 6.693], [4.166, 5.413, 12.147], [6.904, 7.275, 5.482], [1.61, 1.613, 15.775], [0.339, 1.408, 16.754], [8.52, 2.298, 8.155], [1.854, 3.186, 15.458], [5.994, 0.972, 12.284], [2.857, 6.079, 7.999], [3.278, 7.934, 12.196], [4.02, 10.309, 16.878], [6.276, 2.224, 13.272], [8.819, 7.63, 11.343], [2.214, 8.939, 9.968], [10.346, 3.455, 6.434], [1.143, 9.414, 5.746], [3.727, 8.846, 16.26], [9.19, 9.226, 11.232], [4.306, 6.373, 5.878], [8.108, 4.556, 6.934], [7.948, 8.412, 7.566], [8.141, 2.042, 5.682], [7.831, 10.1, 11.425], [7.6, 2.531, 9.49], [9.156, 5.057, 11.606], [2.071, 6.218, 10.723], [3.649, 8.57, 10.717], [8.178, 8.204, 5.946], [6.301, 10.497, 10.837], [1.36, 10.481, 8.15], [1.685, 6.778, 5.752], [2.415, 1.907, 10.562], [6.525, 9.393, 9.55], [1.857, 5.836, 13.367], [8.206, 0.493, 6.236], [6.148, 6.028, 7.682], [5.743, 5.21, 12.563], [6.993, 0.261, 7.33], [0.68, 7.247, 16.233], [2.799, 6.372, 12.24], [1.627, 2.932, 8.28], [8.802, 3.104, 6.759], [10.011, 9.339, 9.797], [5.395, 8.51, 7.264], [6.852, 3.969, 9.185], [8.683, 2.667, 10.676], [4.225, 7.215, 9.872], [9.749, 0.4, 6.75], [2.838, 5.842, 6.405], [1.994, 3.235, 9.808], [8.193, 6.2, 10.981], [6.682, 6.041, 11.51], [6.639, 9.308, 7.999], [1.596, 1.596, 6.06], [9.821, 3.559, 11.428], [2.412, 4.269, 6.12], [4.687, 9.8, 10.962], [6.497, 1.414, 9.874], [9.667, 7.594, 5.756], [8.064, 9.692, 5.241], [3.222, 5.949, 9.57], [0.899, 9.18, 9.001], [7.376, 5.182, 8.251], [8.295, 6.049, 9.309], [10.208, 2.822, 12.771], [3.283, 4.305, 9.736], [5.098, 6.522, 22.814], [4.768, 8.271, 24.624], [3.62, 10.022, 24.199], [7.577, 4.772, 24.578], [1.006, 6.685, 18.907], [10.021, 8.275, 24.622], [7.62, 10.025, 22.619], [6.954, 4.667, 16.762], [0.956, 1.272, 23.092], [8.6, 10.002, 14.966], [6.213, 4.771, 23.1], [8.937, 8.217, 20.622], [3.623, 3.021, 24.196], [2.325, 4.777, 24.575], [3.208, 6.026, 16.102], [7.626, 6.516, 22.617], [9.428, 0.059, 19.514], [7.788, 9.979, 20.56], [5.096, 3.022, 22.806], [5.094, 10.024, 22.814], [10.347, 6.525, 22.809], [2.323, 1.272, 24.565], [10.02, 4.777, 24.625], [2.476, 10.13, 20.428], [6.653, 9.659, 18.888], [8.876, 6.522, 24.202], [6.211, 1.274, 23.103], [10.018, 1.268, 24.62], [8.874, 3.023, 24.207], [3.574, 7.041, 18.678], [2.37, 3.026, 22.612], [2.314, 3.004, 20.499], [10.417, 4.757, 19.053], [7.626, 3.022, 22.62], [0.91, 2.981, 18.991], [10.346, 3.026, 22.816], [1.226, 1.176, 21.001], [7.002, 4.392, 18.846], [10.34, 10.022, 22.804], [7.579, 8.272, 24.57], [9.12, 6.603, 16.645], [2.37, 10.019, 22.611], [2.375, 6.521, 22.612], [10.436, 8.533, 19.275], [7.582, 6.687, 20.554], [4.765, 1.276, 24.624], [5.093, 8.238, 19.333], [3.622, 6.521, 24.2], [6.21, 6.568, 18.954], [2.432, 7.503, 17.08], [2.492, 6.509, 20.441], [3.593, 1.467, 20.161], [0.924, 4.889, 20.907], [8.783, 3.369, 19.017], [0.961, 4.776, 23.097], [7.706, 2.158, 14.081], [2.327, 8.274, 24.569], [5.235, 2.429, 14.494], [1.17, 8.342, 20.975], [8.874, 10.021, 24.201], [7.576, 1.276, 24.579], [9.752, 1.67, 18.345], [6.576, 1.054, 20.889], [4.767, 4.768, 24.619], [0.96, 8.276, 23.094], [6.208, 8.273, 23.1], [3.362, 4.714, 20.271], [6.767, 4.834, 20.812], [8.703, 5.934, 18.985], [9.525, 5.979, 14.783], [6.384, 8.296, 20.988], [1.19, 0.81, 14.419], [4.459, 2.393, 11.1], [7.202, 7.477, 16.272], [8.097, 1.308, 17.276], [1.981, 1.222, 12.494], [1.16, 5.239, 15.278], [5.429, 1.121, 19.166], [10.157, 9.731, 12.398], [2.944, 0.941, 16.482], [3.311, 3.348, 13.719], [5.938, 5.641, 14.076], [7.656, 9.606, 16.741], [5.602, 6.155, 16.033], [9.566, 8.152, 14.229], [6.561, 2.417, 16.236], [5.806, 2.935, 18.27], [1.492, 9.619, 18.73], [4.05, 9.964, 18.539], [8.562, 4.185, 14.279], [3.725, 8.395, 20.76], [5.532, 0.411, 16.686], [0.164, 6.066, 9.331], [9.268, 8.413, 17.635], [9.605, 0.817, 13.736], [10.314, 4.916, 17.089]]}, "run_times": ["melt and quench of 2 cells with the learned potential PET-MAD, 64 runs (168 atoms): 2,308 to 5,326 s each on 4 vCPUs (AMD EPYC, Intel Xeon).", "r²SCAN relaxation, 125 runs (168 atoms): 147 to 1,434 s each on 16 vCPUs (AMD EPYC, Intel Xeon).", "HSE06 single point, 4 runs (168 atoms): 546 to 1,213 s each on 16 vCPUs (AMD EPYC, Intel Xeon)."]}